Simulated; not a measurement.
{"formula": "Ba2YGaTe5", "space_group": "Cmc2_1", "property": "relaxed structure and formation energy", "method": {"name": "r²SCAN+rVV10", "program": "dft", "known_error": "On compounds with a large volume per atom in our tests, it missed measured formation enthalpies by 0.06 eV per atom and volumes by 1.7% on average. Its competing phases and elements may have used any of our builds. Put on one zero, their energies agreed within 0.13 meV per atom in nine of ten, but about one magnetic run in fifty ended in another state."}, "notes": ["A learned potential took the relaxation's first steps, and DFT finished it. No distortion of lower symmetry was looked for, except any that an order of spins or orbitals brings, so the crystal may be unstable against one.", "The values with spin–orbit coupling rest on a further run, with no atom moved. All the others leave it out.", "The hull is built from a list of measured and predicted phases of these elements, in the same method. Most of those were relaxed by a learned potential and then loosely by DFT, which in a few left the potential's cell as it was.", "In our tests the cohesive energies of 22 transition metals missed by 0.4 eV per atom on average, and a compound carries its elements' errors in proportion.", "A label such as Ba1 counts that element's sites, in the structure's order.", "The formation energy is relative to bcc Ba, hcp Y (ferromagnetic in r²SCAN+rVV10, unlike the real metal; the moments lower that metal by about 40 meV per Y atom), α-Ga and trigonal Te.", "Our list of phases has no other structure of this formula, so none was compared.", "Without spin–orbit coupling, a narrow gap in r²SCAN+rVV10 of a compound of Sb, Te, Hg or Tl can be too wide as well as too narrow.", "With spin–orbit coupling a gap in r²SCAN+rVV10 is usually too narrow, so it needn't be nearer the real one than the gap without."], "caution": "Some of these results are doubtful; see the notes after them.", "values": {"formation_energy_eV_per_atom": -1.552, "energy_above_hull_meV_per_atom": 0, "cohesive_energy_eV_per_atom": 4.26, "band_gap_eV": 0.7, "gap_is_direct": true, "least_direct_gap_eV": 0.7, "density_g_per_cm3": 5.58, "volume_Å3_per_atom": 35.39, "magnetic_order": "none", "formation_energy_with_spin_orbit_eV_per_atom": -1.544, "band_gap_with_spin_orbit_eV": 0.47, "least_direct_gap_with_spin_orbit_eV": 0.47, "dimensions_of_bonding": 3, "is_polar": true, "nearest_neighbours_Å": {"Ga–Te": 2.58, "Y–Te": 2.99, "Ba–Te": 3.42}, "neighbours": {"Ba1": "8 Te at 3.42 to 3.97 Å", "Ba2": "7 Te at 3.43 to 3.80 Å [2 more Te at 4.45 to 4.53 Å]", "Y": "6 Te at 2.99 to 3.23 Å [YTe₆ octahedron, angles 86 to 95°]", "Ga": "4 Te (1 at 2.58, 1 at 2.70 and 2 at 2.72 Å) [GaTe₄ tetrahedron, angles 102 to 116°]", "Te1": "2 Ga at 2.72 Å (110° apart), 1 Y at 3.23 Å and 1 Ba at 3.97 Å", "Te2": "2 Y at 3.03 Å (95° apart) and 3 Ba (2 at 3.50 and 1 at 3.54 Å)", "Te3": "1 Ga at 2.70 Å, 2 Y at 3.14 Å and 3 Ba (2 at 3.67 and 1 at 3.80 Å)", "Te4": "1 Y at 2.99 Å and 4 Ba (2 at 3.42 and 2 at 3.43 Å)", "Te5": "1 Ga at 2.58 Å and 4 Ba (2 at 3.47 and 2 at 3.52 Å)"}, "shortest_distances_of_other_pairs_Å": {"Y–Ga": 3.93}, "lowest_mixture_of_other_formulas": [{"formula": "BaGa2Te4", "space_group": "P4/nbm", "share_of_atoms": 0.389, "formation_energy_eV_per_atom": -0.932, "structure_is_by_analogy": true}, {"formula": "BaY2Te4", "space_group": "Pnma", "share_of_atoms": 0.389, "formation_energy_eV_per_atom": -1.85, "structure_is_from": "the Materials Project"}, {"formula": "BaTe", "space_group": "Fm-3m", "share_of_atoms": 0.222, "formation_energy_eV_per_atom": -2.114, "structure_is_from": "the Materials Project"}], "energy_above_that_mixture_meV_per_atom": 0}, "measured": ["Measured at 153 K: a = 4.441 Å, b = 20.035 Å and c = 14.053 Å (Yin et al., Inorganic Chemistry, 2012; COD 4330899). The relaxed volume is 1.9% larger. In the measured cell, the relaxed fractional coordinates put every atom within 0.04 Å of its measured place.", "Measured: band gap 1.08 eV (powder, diffuse reflectance).", "Measured: volume 34.73 Å³/atom (153 K, diffraction)."], "structure": {"cell": {"a": 4.467, "b": 20.16, "c": 14.149}, "sites": [["Ba", "4a", 0, 0.1215, 0], ["Ba", "4a", 0, 0.1268, 0.3612], ["Y", "4a", 0, 0.204, 0.6625], ["Ga", "4a", 0, 0.4405, 0.2609], ["Te", "4a", 0, 0.0439, 0.653], ["Te", "4a", 0, 0.2969, 0.0175], ["Te", "4a", 0, 0.3126, 0.3168], ["Te", "4a", 0, 0.3518, 0.6795], ["Te", "4a", 0, 0.4984, 0.9207]], "relaxed_in": "r²SCAN+rVV10", "before_relaxation": {"source": "a measured one from the Crystallography Open Database", "space_group": "Cmc2_1", "cell": {"a": 4.441, "b": 20.035, "c": 14.053}, "sites": [["Ba", "4a", 0, 0.1209, 0], ["Ba", "4a", 0, 0.1275, 0.3618], ["Y", "4a", 0, 0.2049, 0.6622], ["Ga", "4a", 0, 0.4413, 0.2583], ["Te", "4a", 0, 0.0449, 0.6501], ["Te", "4a", 0, 0.296, 0.0171], ["Te", "4a", 0, 0.3128, 0.3164], ["Te", "4a", 0, 0.3527, 0.6797], ["Te", "4a", 0, 0.4982, 0.919]]}}, "notes_on_the_results": {"notes": ["With a gap as narrow as this crystal's, r²SCAN+rVV10 can put the wrong valley lowest, as it does in Ge.", "Through its 8 Te, Ba1 shares faces with 2 Ba, edges with 4 Ba, 3 Y and 2 Ga, and corners with 4 Ba, 3 Y and 2 Ga. Through its 7 Te, Ba2 shares faces with 2 Ba, edges with 4 Ba and 3 Y, and corners with 4 Ba, 2 Y and 3 Ga. Through its 6 Te, Y shares edges with 6 Ba, 2 Y and 2 Ga, and corners with 5 Ba. Through its 4 Te, Ga shares edges with 2 Ba and 2 Y, and corners with 5 Ba and 2 Ga (Ga–Te–Ga 110°).", "The relaxed crystal is itself among the listed phases, one from the Materials Project, and the Materials Project or the COD lists a sample in its space group.", "No moments survive from a start with parallel spins.", "The band gap is direct, at Γ."]}, "run_times": {"relaxation_and_ground_state": ["r²SCAN+rVV10 single point, 2 runs (18 atoms, 20 k-points): 40 s and 58 s (spin-polarised) on 4 vCPUs (Intel Xeon).", "r²SCAN+rVV10 single point (18 atoms, 80 k-points): 23 s on 16 vCPUs (AMD EPYC).", "r²SCAN+rVV10 relaxation, 2 runs (18 atoms): 30 s (81 k-points, 2 steps) and 34 s (40 k-points, 8 steps) on 16 vCPUs (AMD EPYC).", "r²SCAN+rVV10 single point with band energies, 2 runs (18 atoms, 40 k-points): 19 s (bands at 16 k-points) and 66 s (bands at 66 k-points) on 16 vCPUs.", "r²SCAN+rVV10+SOC single point with band energies, 2 runs (18 atoms, 20 k-points): 74 s (bands at 8 k-points) and 74 s (with a search for the band edges over many further k-points) on 16 vCPUs.", "Together these used 92 vCPU-minutes."]}}